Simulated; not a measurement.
{"formula": "SrCuRuO6", "space_group": "C2", "property": "relaxed structure and formation energy", "method": {"name": "r²SCAN+U (U = 3 eV on Cu)", "program": "dft", "known_error": "On oxides, oxysalts and halides of mono- and divalent Cu in our tests, each left out of the fit of its elements' energies, it missed measured formation enthalpies by 0.02 eV per atom on average. Its competing phases and elements may have used any of our builds. Put on one zero, their energies agreed within 0.13 meV per atom in nine of ten, but about one magnetic run in fifty ended in another state."}, "notes": ["A learned potential took the relaxation's first steps, and DFT finished it. No distortion of lower symmetry was looked for, except any that an order of spins or orbitals brings, so the crystal may be unstable against one.", "The hull is built from a list of measured and predicted phases of these elements, in the same method. Most of those were relaxed by a learned potential and then loosely by DFT, which in a few left the potential's cell as it was.", "The energies of the metals with a U, and of O₂, F₂ and Cl₂, each have a shift that is fitted to measured formation enthalpies.", "A label such as O1 counts that element's sites, in the structure's order.", "The formation energy is relative to fcc Sr (ferromagnetic in r²SCAN, unlike the real metal; the moments lower that metal by about 8 meV per Sr atom), Cu's fitted energy, hcp Ru and O₂'s fitted energy.", "Our list of phases has no other structure of this formula, so none was compared.", "The calculation leaves out spin–orbit coupling, which is strong on Ru, and can change or remove the moments, and with them the order and any gap.", "r²SCAN+U can choose the wrong magnetic order, or give one to a crystal that really has none."], "caution": "Some of these results are doubtful; see the notes after them.", "values": {"formation_energy_eV_per_atom": -1.34, "energy_above_hull_meV_per_atom": 113, "band_gap_eV": 0.05, "gap_is_direct": true, "least_direct_gap_eV": 0.05, "density_g_per_cm3": 4.8, "volume_Å3_per_atom": 13.38, "magnetic_order": "ferromagnetic", "kind_of_order_is_decided_in_this_method": false, "net_moment_μB_per_formula_unit": 1.0, "dimensions_of_bonding": 3, "is_polar": true, "nearest_neighbours_Å": {"Ru–O": 1.75, "Cu–O": 1.8, "Sr–O": 2.47}, "neighbours": {"Sr": "8 O (6 at 2.47 to 2.65 and 2 at 3.07 Å)", "Cu": "6 O (2 at 1.80, 2 at 1.85 and 2 at 2.41 Å)", "Ru": "6 O (2 at 1.75, 2 at 1.94 and 2 at 1.97 Å) [RuO₆ octahedron, uneven bonds, angles 73 to 118°]", "O1": "1 Cu at 1.80 Å, 1 Ru at 1.97 Å (Cu–O–Ru 102°) and 1 Sr at 2.51 Å", "O2": "1 Ru at 1.75 Å, 1 Cu at 2.41 Å and 2 Sr at 2.65 and 3.07 Å", "O3": "1 Cu at 1.85 Å, 1 Ru at 1.94 Å (Cu–O–Ru 106°) and 1 Sr at 2.47 Å"}, "shortest_distances_of_other_pairs_Å": {"Cu–Ru": 2.93, "Sr–Cu": 3.69, "Sr–Ru": 3.81}, "lowest_mixture_of_other_formulas": [{"formula": "SrRuO4", "space_group": "I4_1/a", "share_of_atoms": 0.667, "formation_energy_eV_per_atom": -1.909, "structure_is_from": "our own calculations"}, {"formula": "CuO", "space_group": "C2/c", "share_of_atoms": 0.222, "formation_energy_eV_per_atom": -0.813, "structure_is_from": "the Materials Project"}, {"formula": "O2", "share_of_atoms": 0.111}], "energy_above_that_mixture_meV_per_atom": 113}, "structure": {"cell": {"a": 5.41, "b": 8.54, "c": 5.232, "beta": 95.14}, "sites": [["Sr", "2a", 0, 0, 0], ["Cu", "2b", 0, 0.6959, 0.5], ["Ru", "2b", 0, 0.3522, 0.5], ["O", "4c", 0.1151, 0.5373, 0.7024], ["O", "4c", 0.1563, 0.2463, 0.7518], ["O", "4c", 0.1942, 0.8499, 0.6662]], "relaxed_in": "r²SCAN+U (U = 3 eV on Cu)", "before_relaxation": {"source": "a calculated one from the Alexandria database", "space_group": "C2", "cell": {"a": 5.476, "b": 8.697, "c": 5.267, "beta": 94.81}, "sites": [["Sr", "2a", 0, 0, 0], ["Cu", "2b", 0, 0.6927, 0.5], ["Ru", "2b", 0, 0.35, 0.5], ["O", "4c", 0.1135, 0.5342, 0.7034], ["O", "4c", 0.1595, 0.2416, 0.7501], ["O", "4c", 0.1917, 0.8457, 0.6693]]}}, "notes_on_the_results": {"notes": ["Through its 8 O, Sr shares edges with 2 Cu and 2 Ru, and corners with 4 Sr, 4 Cu and 4 Ru. Through its 6 O, Cu shares edges with 2 Sr and 3 Ru, and corners with 4 Sr. Through its 6 O, Ru shares edges with 2 Sr and 3 Cu, and corners with 4 Sr.", "The magnetic order is undecided, since the lowest states are too close to rank with confidence.", "The gap depends on the order: in r²SCAN+U and on the same k-points, another state, with opposed spins and no net moment, has a gap of 0.31 eV.", "Occupations of the d shells' natural orbitals, out of 1 for each spin, with U = 3 eV on Cu: Cu, majority 0.99 × 3, 0.97, 0.64 and minority 0.99 × 2, 0.98 × 2, 0.63.", "The band gap is direct, at the zone-boundary point k = (0, 1, 0). Both edges of the gap belong to the majority spin. Here k is in the reciprocal axes of the conventional cell.", "The crystal has moments on Ru, which has no U, and in our tests on such compounds so narrow a gap in r²SCAN+U was typically a seventh of HSE06's."]}, "run_times": {"relaxation_and_ground_state": ["The learned potential PET-MAD, first guess at the structure, which DFT may not use (9 atoms): 9 s on 4 vCPUs (AMD EPYC).", "r²SCAN+U single point, 7 runs (9 atoms): from 17 s (240 k-points, light settings) to 26 s (240 k-points, spin-polarised, light settings) on 4 vCPUs (AMD EPYC), summing to 2.7 min.", "r²SCAN+U single point, 15 runs (spin-polarised): from 9 s (9 atoms, 288 k-points, light settings) to 86 s (36 atoms, 240 k-points) on 16 vCPUs (AMD EPYC), summing to 6.3 min.", "r²SCAN+U relaxation (9 atoms, 300 k-points, spin-polarised, 10 steps): 37 s on 16 vCPUs (AMD EPYC).", "r²SCAN+U single point with band energies, 2 runs (9 atoms, 960 k-points, spin-polarised): 37 s (bands at 30 k-points) and 56 s (bands at 512 k-points) on 16 vCPUs (AMD EPYC).", "Together these used 2.4 vCPU-hours."]}}